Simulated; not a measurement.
{"formula": "Y2NbCo2", "space_group": "Immm", "property": "magnetic moments under pressure", "method": {"name": "r²SCAN, from cells of slightly less and more volume with the shape and atoms relaxed, at 0 K", "program": "dft", "known_error": "In our tests of r²SCAN on three strongly magnetic metals, the net moment's fall with pressure was within 12% of the measured one in two of them, but three times too small in YFe₂, and in 29 crystals whose d ln m/d ln V was 1 or more, another meta-GGA found no magnetic order in half, and typically differed by a factor of two in the rest."}, "notes": ["The remaining notes are on the crystal's structure and ground state.", "r²SCAN puts the magnetic metals Cr, Fe and Co too low in energy beside many of their compounds, so one that has been made can seem unstable, most of all where that element is among its competing phases.", "r²SCAN can give a metal moments that are too large, or that the real one lacks, and can choose the wrong order."], "values": {"log_moment_slope_with_log_volume": 5.51, "hydrostatic_bulk_modulus_GPa": 92.2}, "structure": {"cell": {"a": 3.91, "b": 5.41, "c": 9.203}, "sites": [["Y", "4i", 0, 0, 0.2963], ["Nb", "2b", 0, 0.5, 0.5], ["Co", "4g", 0, 0.2822, 0]], "relaxed_in": "r²SCAN", "starting_structure": "a calculated one from the Alexandria database"}, "ground_state": {"method": "r²SCAN", "program": "dft", "energy_above_hull_meV_per_atom": 64, "magnetic_order": "antiferromagnetic"}, "notes_on_the_results": {"notes": ["With 2% less and more volume (steps of 0.02 in ln V), and the shape and atoms relaxed, in the same magnetic order, the pressure changes by +1.93 and −1.76 GPa, which is a bulk modulus of 92.2 GPa. Each 1% of volume changes a by 0.38%, b by 0.23% and c by 0.39%.", "The integral of the spin density's size, which is 0.53 μB per atom, changes by −11.02% when squeezed and by +11.02% when stretched, so d ln m/d ln V is 5.51."]}, "run_times": {"this_property": ["r²SCAN relaxation in a fixed cell, 9 runs (10 atoms, 486 k-points, spin-polarised): from 32 s (1 step) to 93 s (4 steps) on 16 vCPUs (AMD EPYC), summing to 8.0 min."]}}